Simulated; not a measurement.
{"property": "adsorption energy", "adsorbate": "WCl6", "adsorbate_name": "tungsten hexachloride", "adsorbate_formula": "Cl6W", "surface": "bare Rh(111)", "series": ["Adsorption of compounds of W on bare Rh(111), changing the ligands", "Adsorption of WCl6 on the close-packed faces of bare metals, changing the metal"], "definition": "The energy of the slab with one adsorbate, less those of the relaxed clean slab and the free adsorbate, so that a negative one means binding. It has no zero-point, thermal or spin–orbit term.", "method": "Plane-wave PAW DFT, with a dipole correction and Gaussian smearing of 0.2 eV, extrapolated to none. r²SCAN+rVV10 relaxed the slabs at a cutoff of 570 eV with a shifted 2×2 mesh, and their energies are single points with a Γ-centred 3×3 mesh. rev-vdW-DF2 and vdW-DF2 each relaxed the lowest structure and its references again, with no search of its own (so a looser form may be lower in it) and with the slab scaled to its own lattice, at 510 eV (570 for vdW-DF2). The free adsorbate is in a box, at Γ with 0.01 eV of smearing. The DFT code's cutoffs are the middle of a smooth edge, and its single points have its search for lower electronic states. The slab's runs have no spin, though r²SCAN+rVV10 would lower the clean one's free energy at this smearing by 0.10 eV by making it magnetic, which is probably an artefact.", "slab": "The slab was cut from the bulk crystal, with 4 atomic layers. The lowest 2 are held at the bulk's places. Its cell has 64 Rh, and one adsorbate on one side, which is 1.01 per nm².", "search": "The learned potential PET-MAD with D3 and another learned potential proposed poses from 240 starts and 48 further moves. DFT took a few steps in 12 trials, and went on to relax 5. The search was for the whole molecule, and didn't look for its reactions, whose products may lie much lower. Starts were put in contact, so a barrier may lie between the gas and a structure here.", "known_errors": "Against 16 measured energies of NH₃ and small organic molecules on Cu, Ag, Au and Pt, r²SCAN+rVV10 failed our check. It missed them by 0.22 eV on average (31% of their mean), always binding too strongly, and changes between like cases by 0.22 eV (42%). The other methods' errors in the energies were 11% in rev-vdW-DF2, 34% in vdW-DF2 and 55% in RPBE (4 cases). None of those adsorbates had Cl or W. Against the RPA on its own structures, on Cu, Ru, Mo and TiN, r²SCAN+rVV10 bound molecules more strongly by 0.42 eV on average (44%, in 38 cases), and atoms and radicals by 0.45 eV (12%, in 17). rev-vdW-DF2 did so by 21% and 13%. In 70 random cases, two searches that were at least as thorough as this one differed by over 0.05 eV in five (by up to 1.2 eV, or about 50%), and in a sixth only one of them found a minimum with the molecule whole. So a lower structure is missed in a few per cent or more. In 25 cases, 1.3 to 2 times the area moved the energy by 0.02 eV on average (1%), and 0.19 at most. On ten metallic faces two more held layers moved CO's and O's energies by 0.06 eV on average (2%), and by 0.13 at most.", "adsorption_energy_eV": {"r²SCAN+rVV10": -3.49, "rev-vdW-DF2": -2.94, "vdW-DF2": null}, "why_null": {"vdW-DF2": "It didn't keep this form in that functional. It is split into Cl5W (bonded to the surface's Rh) and Cl (bonded to the surface's Rh). Within the adsorbate 1 W–Cl bond opened."}, "lower_product_from_another_start": {"about": "So in r²SCAN+rVV10 the whole adsorbate is at best metastable. The barrier to this wasn't calculated and may be high, and other products may lie lower.", "binding": "It is split into Cl5W (bonded to the surface's Rh) and Cl (bonded to the surface's Rh). Within the adsorbate 1 W–Cl bond opened.", "energy_from_the_same_zero_eV": {"r²SCAN+rVV10": -5.53, "rev-vdW-DF2": -4.75, "vdW-DF2": -3.05}}, "log10_of_the_desorption_rate_per_s": {"about": "Only an estimate, which takes the binding energy for the barrier. Its prefactor of 1e16 per second is assumed, and could be off by two or three powers of ten. Each 0.1 eV of error in the energy is about another, and r²SCAN+rVV10 mostly binds too strongly, so the true rate is probably higher, and may lie outside the range. A reaction may come first.", "150 °C": {"r²SCAN+rVV10": -26, "range_over_the_functionals": [-26, -19]}, "300 °C": {"r²SCAN+rVV10": -15, "range_over_the_functionals": [-15, -10]}}, "in_r²SCAN+rVV10": {"geometry": {"about": "A bond here is a distance within 0.4 Å of the sum of two covalent radii, or 0.3 Å with H.", "binding": "Its W is bonded to 1 Rh of the surface; 2 of its Cl are each bonded to 2 Rh of the surface; 2 of its Cl are each bonded to 1 Rh of the surface.", "bonds_to_the_surface": {"adsorbate W (which had bonds to 6 Cl) to surface Rh": {"ang": [2.55], "bond_index_ICOBI": [0.85]}, "adsorbate Cl (which had bonds to 1 W) to surface Rh": {"ang": [2.35, 2.36, 2.38, 2.39, 2.41, 2.41], "bond_index_ICOBI": [0.29, 0.28, 0.31, 0.3, 0.25, 0.25]}}, "height_of_its_lowest_Cl_over_the_outermost_Rh_ang": 1.94, "its_most_changed_bonds_free_and_adsorbed_ang": {"W–Cl": [[2.291, 2.569], [2.291, 2.525], [2.291, 2.411], [2.291, 2.41]]}, "largest_move_in_the_slab_but_for_H_ang": {"Rh": 0.24}, "shortest_distance_to_its_periodic_images_ang": 5.94}, "parts_of_the_energy_eV": {"straining_the_slab": 0.35, "straining_the_adsorbate": 2.5, "between_its_periodic_images_without_the_slab": -0.01, "joining_the_two_in_those_shapes": -6.33}, "rVV10's_term_within_the_whole_eV": -0.98, "bader_charges_e": {"net_on_the_adsorbate's_atoms": -0.77, "at_its_closest_bonds_before_and_after": {"adsorbate W (which had bonds to 6 Cl)": [2.55, 1.97], "adsorbate Cl (which had bonds to 1 W)": [-0.42, -0.43], "surface Rh": [-0.06, -0.11]}}, "dipole_of_the_free_adsorbate_debye": 0.0, "work_function_clean_and_covered_eV": [5.23, 5.8], "d_band_centre_of_the_clean_site_from_the_fermi_level_eV": {"Rh": -1.91}, "other_relaxed_structures": [{"binding": "3 of its Cl are each bonded to 1 Rh of the surface.", "closest_bonds": ["adsorbate Cl (which had bonds to 1 W) to surface Rh, 2.38 Å", "adsorbate Cl (which had bonds to 1 W) to surface Rh, 2.38 Å"]}], "structure": {"about": "In Å, from the slab's nearest atom, with z along the outward normal.", "cell_ang": [[10.714, 0.0, 0.0], [-5.357, 9.279, 0.0], [0.0, 0.0, 27.0]], "adsorbate": ["W 1.27 -2.31 2.78", "Cl 0.16 -4.42 2.46", "Cl 2.45 -0.23 2.46", "Cl 3.32 -3.54 1.97", "Cl 2.71 -2.66 4.61", "Cl -0.79 -1.02 1.96", "Cl -0.20 -1.99 4.57"], "nearest_atoms_of_the_slab": ["Rh 0.00 0.00 0.00", "Rh 2.71 -4.69 0.01", "Rh -0.01 -4.67 0.10", "Rh 2.68 0.00 0.10", "Rh 4.06 -2.34 0.02", "Rh -1.35 -2.34 0.02", "Rh 1.33 -2.33 0.24", "Rh -2.73 0.01 -0.03", "Rh 5.40 -4.68 -0.03", "Rh 1.34 2.32 -0.01", "Rh 1.34 -6.99 -0.01", "Rh -2.69 -4.66 -0.01", "Rh 5.37 -0.01 -0.01", "Rh -1.34 -6.98 -0.01"]}}, "as_the_other_functionals_relaxed_it": {"rev-vdW-DF2": {"lattice_longer_by_percent": 0.6, "bond_from_its_W_to_Rh_ang": 2.58}}, "orbital_levels_from_the_vacuum_eV": {"about": "An empty level within 1.2 eV of the vacuum is left out.", "r²SCAN+rVV10": {"free_adsorbate": {"highest_filled": -8.13, "lowest_empty": -5.73}}}, "runs_below": "They are those on the slab with its adsorbate, and any that ran out of memory. The references' had like inputs, and are left out with their warnings. The first steps were stopped after six on purpose, which the DFT code can call a failure.", "run_times": ["relaxations with a learned potential, and not DFT (71 atoms): 36 s on one shared H100.", "search for poses with the learned potential PET-MAD-S 1.6.0 and D3 (71 atoms): 745 s on 16 vCPUs (AMD EPYC).", "r²SCAN+rVV10 first steps from several poses in the DFT code, 4 runs (71 atoms): 294 to 2,451 s each on 8 vCPUs (AMD EPYC, Intel Xeon).", "r²SCAN+rVV10 relaxation (71 atoms): 196 s on 8 vCPUs (AMD EPYC).", "run in the DFT code that needed more memory: 453 s on 8 vCPUs (AMD EPYC).", "r²SCAN+rVV10 single point (71 atoms): 446 s on 16 vCPUs (AMD EPYC).", "r²SCAN+rVV10 single point, 2 runs (71 atoms): 299 to 564 s each on 8 vCPUs (AMD EPYC, Intel Xeon).", "rev-vdW-DF2 relaxation, 2 runs (71 atoms): 122 to 232 s each on 8 vCPUs (AMD EPYC, Intel Xeon).", "rev-vdW-DF2 single point, 2 runs (71 atoms): 215 to 439 s each on 8 vCPUs (Intel Xeon).", "vdW-DF2 relaxation, 2 runs (71 atoms): 365 to 380 s each on 8 vCPUs (AMD EPYC).", "vdW-DF2 single point, 2 runs (71 atoms): 100 to 125 s each on 8 vCPUs (AMD EPYC)."]}